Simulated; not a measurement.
{"formula": "ZrPt", "space_group": "Cmcm", "property": "shifts of the vibrations at Γ with pressure", "method": {"name": "harmonic modes at Γ, from force constants by perturbation theory in r²SCAN, in cells with 2% less and more volume, with the shape and atoms relaxed", "program": "The DFT code, with our own scripts for the modes and their slopes", "known_error": "In our only test on a metal, Sb, the slope was nearly twice the measured one, while in 14 insulators without moments, half of 62 measured slopes, all under 10 cm⁻¹ per GPa, were met within 0.4."}, "notes": ["A Grüneisen parameter is −d ln ν/d ln V, and a slope is that times the frequency over the bulk modulus, both at zero pressure and 0 K.", "In our tests, two codes' Grüneisen parameters differed by up to 0.15 for lines above 170 cm⁻¹, and mostly by up to 0.4 for those from 90 to 150, and none under 90 was compared. For a line near 90 cm⁻¹ that pressure softens fast, they were −5.9 and −4.4.", "In our tests on 20 non-magnetic metals in r²SCAN, 1.5 times the k-points along each axis changed the highest line's Grüneisen parameter by 3% or less in 18, and by 10 and 14% in the other two.", "The k-points can move a metal's low modes far: in our tests a denser mesh raised one by half in one metal, and made a large imaginary one real in another.", "Wavevectors q are in the reciprocal axes of the conventional cell.", "The values leave out spin–orbit coupling."], "caution": "Some of these results are doubtful; see the notes after them.", "values": {"highest_mode_slope_cm-1_per_GPa": 2.3, "highest_mode_gruneisen_parameter": 2.12, "least_gruneisen_parameter_of_modes_from_50_cm-1": 1.4, "modes": [{"frequency_cm-1": 90, "symmetry": "B1g", "allowed_in": "Raman", "gruneisen_parameter": 1.7, "slope_cm-1_per_GPa": 0.8, "kinetic_energy_and_motion": "Pt 98%"}, {"frequency_cm-1": 119, "symmetry": "B3g", "allowed_in": "Raman", "gruneisen_parameter": 1.4, "slope_cm-1_per_GPa": 1.0, "kinetic_energy_and_motion": "Pt 79%, Zr 21%"}, {"frequency_cm-1": 132, "symmetry": "B1g", "allowed_in": "Raman", "gruneisen_parameter": 2.8, "slope_cm-1_per_GPa": 2.1, "kinetic_energy_and_motion": "Zr 98%"}, {"frequency_cm-1": 133, "symmetry": "Ag", "allowed_in": "Raman", "gruneisen_parameter": 1.5, "slope_cm-1_per_GPa": 1.2, "kinetic_energy_and_motion": "Pt 98%"}, {"frequency_cm-1": 137, "symmetry": "B2u", "allowed_in": "infrared", "gruneisen_parameter": 3.0, "slope_cm-1_per_GPa": 2.3, "kinetic_energy_and_motion": "Zr 68%, Pt 32%"}, {"frequency_cm-1": 146, "symmetry": "B1u", "allowed_in": "infrared", "gruneisen_parameter": 2.9, "slope_cm-1_per_GPa": 2.4, "kinetic_energy_and_motion": "Zr 68%, Pt 32%"}, {"frequency_cm-1": 155, "symmetry": "B3u", "allowed_in": "infrared", "gruneisen_parameter": 2.2, "slope_cm-1_per_GPa": 1.9, "kinetic_energy_and_motion": "Zr 68%, Pt 32%"}, {"frequency_cm-1": 183, "symmetry": "B3g", "allowed_in": "Raman", "gruneisen_parameter": 2.71, "slope_cm-1_per_GPa": 2.8, "kinetic_energy_and_motion": "Zr 79%, Pt 21%"}, {"frequency_cm-1": 192, "symmetry": "Ag", "allowed_in": "Raman", "gruneisen_parameter": 2.12, "slope_cm-1_per_GPa": 2.3, "kinetic_energy_and_motion": "Zr 98%"}], "bulk_modulus_GPa": 175, "percent_change_of_axes_for_1_percent_of_volume": {"a": 0.52, "b": 0.32, "c": 0.16}}, "structure": {"cell": {"a": 3.441, "b": 10.397, "c": 4.28}, "sites": [["Zr", "4c", 0, 0.1411, 0.25], ["Pt", "4c", 0, 0.4077, 0.25]], "relaxed_in": "r²SCAN", "starting_structure": "a calculated one from the Materials Project"}, "ground_state": {"method": "r²SCAN", "program": "dft", "energy_above_hull_meV_per_atom": 0, "magnetic_order": "none"}, "notes_on_the_results": {"notes": ["If it's really a metal, free electrons largely hide the infrared lines.", "Its harmonic spectrum, by frozen waves, has a mode of 19i cm⁻¹ at q = (1/2, 0, 1/2), so the crystal may distort at 0 K, and all of this is for the undistorted structure."]}, "run_times": {"this_property": ["r²SCAN relaxation in a fixed cell, 6 runs (4 atoms, 3,000 k-points): from 12 s (2 steps) to 16 s (4 steps) on 16 vCPUs (AMD EPYC), summing to 86 s.", "r²SCAN DFPT Γ-point phonons with their ground state, 3 runs (4 atoms, 2,700 k-points): 4.4 to 5.2 min each on 16 vCPUs (AMD EPYC), summing to 15 min.", "Together these used 4.3 vCPU-hours."]}}